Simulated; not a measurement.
{"formula": "Pd4Pt3Cu2", "space_group": "C2/m", "property": "orbital make-up of the electronic states", "method": {"name": "r²SCAN, with Löwdin's projections of the states", "program": "our DFT code", "known_error": "In our tests on 61 crystals, our DFT code and VASP agreed within 0.05 eV on a centre and 1 point on a share nine times in ten, but another choice of orbitals often changes a share by 10 to 60% of itself, and typically moves a centre by 0.1 eV, or by 0.3 for an early metal's d and 0.7 for a metal's p."}, "notes": ["Our DFT code projects the states on free atoms' orbitals, made orthogonal by Löwdin's method, and our own script averages over energy, so counts and shares are approximate.", "A shell's centre is the mean energy of the middle 80% of its filled states, over all its element's atoms, and its marks are the means around their 10% and 90% points. Its count includes its share of the bonds, so a formally empty shell has one too.", "Energies are from the Fermi level, and states are counted down to −12 eV. A shell may have gaps between its marks, so its centre is a mean and needn't be a level. Weight in a distant band can pull a mark far out, and the centre too.", "Densities of states are of both spins, and are converged to about 5%, except beside narrow peaks and in dips. Those at the Fermi level are averaged over about 0.1 eV, so beside a steep edge they take in its tail.", "The rest of the states lies in shells that aren't named, such as most elements' outer s, or in no orbital, as between the atoms. Most metals' empty p shells aren't projected on, so their neighbours' counts and shares take in part of that weight.", "These states are calculated without spin–orbit coupling, which would split Pt 5d."], "values": {"filled_shells": {"Pd 4d": {"electrons_per_atom": 9.3, "centre_eV": -2.73, "lower_mark_eV": -5.1, "upper_mark_eV": -0.5}, "Pt 5d": {"electrons_per_atom": 9.0, "centre_eV": -3.03, "lower_mark_eV": -5.4, "upper_mark_eV": -0.4}, "Cu 3d": {"electrons_per_atom": 9.8, "centre_eV": -2.07, "lower_mark_eV": -3.7, "upper_mark_eV": -0.8}}, "states_at_the_fermi_level_per_eV_per_atom": 1.31, "mean_states_per_eV_per_atom_in_ranges_from_the_fermi_level": {"−1.5 to 0 eV": 1.75, "−0.3 to 0 eV": 1.7, "0 to 0.3 eV": 0.86, "0 to 1.5 eV": 0.42}, "shares_at_the_fermi_level_percent": {"Pd 4d": 46, "Pt 5d": 41, "Cu 3d": 7, "the rest": 6}, "states_at_the_fermi_level_per_eV_per_atom_of_its_element": {"Pd 4d": 1.37, "Pt 5d": 1.6, "Cu 3d": 0.39}}, "structure": {"cell": {"a": 13.57, "b": 2.716, "c": 9.34, "beta": 131.06}, "sites": [["Pd", "4i", 0.0487, 0, 0.7612], ["Pd", "4i", 0.333, 0, 0.6693], ["Pt", "2a", 0, 0, 0], ["Pt", "4i", 0.372, 0, 0.408], ["Cu", "4i", 0.2932, 0, 0.9189]], "relaxed_in": "r²SCAN", "starting_structure": "a calculated one from the Alexandria database"}, "ground_state": {"method": "r²SCAN", "program": "our DFT code", "energy_above_hull_meV_per_atom": 58, "magnetic_order": "none"}, "notes_on_the_results": {"notes": ["Within 1.5 eV of the Fermi level the density of states, per eV and atom and averaged over about 0.1 eV, is highest (1.96) at −0.30 eV. Within 1.5 eV of the Fermi level it is lowest (0.26) at +0.95 eV.", "The remaining notes are on the crystal's structure and ground state.", "Another structure of this formula, one from Alexandria in space group C2/m too but with its atoms arranged differently, lies 44 meV per atom below the crystal."]}, "run_times": {"this_property": ["Our DFT code, r²SCAN single point with density of states (9 atoms, 14×14×14 k-mesh, 25×25×25 k-mesh for the density of states): 6.4 min on 16 vCPUs (Intel Xeon)."]}}